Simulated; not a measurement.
{"formula": "Sr2MgZn3In4", "space_group": "P-4m2", "property": "orbital make-up of the electronic states", "method": {"name": "r²SCAN, with Löwdin's projections of the states", "program": "our DFT code", "known_error": "In our tests on 61 crystals, our DFT code and VASP agreed within 0.05 eV on a centre and 1 point on a share nine times in ten, but another choice of orbitals often changes a share by 10 to 60% of itself, and typically moves a centre by 0.1 eV, or by 0.3 for an early metal's d and 0.7 for a metal's p."}, "notes": ["Our DFT code projects the states on free atoms' orbitals, made orthogonal by Löwdin's method, and our own script averages over energy, so counts and shares are approximate.", "A shell's centre is the mean energy of the middle 80% of its filled states, over all its element's atoms, and its marks are the means around their 10% and 90% points. Its count includes its share of the bonds, so a formally empty shell has one too.", "In our tests against measurement (in arXiv:1505.05245 and arXiv:2007.11150), r²SCAN put the d states of Zn and Cd 1.6 to 3.2 eV too high.", "Energies are from the Fermi level, and states are counted down to −17 eV. A shell may have gaps between its marks, so its centre is a mean and needn't be a level. Weight in a distant band can pull a mark far out, and the centre too.", "Densities of states are of both spins, and are converged to about 5%, except beside narrow peaks and in dips. Those at the Fermi level are averaged over about 0.1 eV, so beside a steep edge they take in its tail.", "The rest of the states lies in shells that aren't named, such as most elements' outer s, or in no orbital, as between the atoms. Most metals' empty p shells aren't projected on, so their neighbours' counts and shares take in part of that weight.", "The empty d shell of Sr is projected on for the shares, and not for the counts.", "The d shell of Sr is wide enough to take in part of the neighbours' states, so its weight at the Fermi level can be too high.", "These states are calculated without spin–orbit coupling, which would split In 5p."], "values": {"filled_shells": {"Zn 3d": {"electrons_per_atom": 10.0, "centre_eV": -7.39, "lower_mark_eV": -7.6, "upper_mark_eV": -7.1}, "In 5s": {"electrons_per_atom": 1.5, "centre_eV": -5.51, "lower_mark_eV": -8.1, "upper_mark_eV": -2.0}, "In 5p": {"electrons_per_atom": 3.1, "centre_eV": -2.12, "lower_mark_eV": -5.9, "upper_mark_eV": -0.4}}, "states_at_the_fermi_level_per_eV_per_atom": 0.4, "mean_states_per_eV_per_atom_in_ranges_from_the_fermi_level": {"−1.5 to 0 eV": 0.5, "−0.3 to 0 eV": 0.45, "0 to 0.3 eV": 0.38, "0 to 1.5 eV": 0.26}, "shares_at_the_fermi_level_percent": {"In 5p": 60, "Sr 4d": 23, "In 5s": 5, "Zn 3d": 1, "the rest": 12}, "states_at_the_fermi_level_per_eV_per_atom_of_its_element": {"Sr 4d": 0.45, "Zn 3d": 0.01, "In 5s": 0.046, "In 5p": 0.59}}, "structure": {"cell": {"a": 4.533, "c": 11.993}, "sites": [["Sr", "2g", 0, 0.5, 0.2548], ["Mg", "1a", 0, 0, 0], ["Zn", "1b", 0.5, 0.5, 0], ["Zn", "2g", 0, 0.5, 0.638], ["In", "1c", 0.5, 0.5, 0.5], ["In", "1d", 0, 0, 0.5], ["In", "2g", 0, 0.5, 0.8595]], "relaxed_in": "r²SCAN", "starting_structure": "a calculated one from the Alexandria database"}, "ground_state": {"method": "r²SCAN", "program": "our DFT code", "energy_above_hull_meV_per_atom": 63, "magnetic_order": "none"}, "notes_on_the_results": {"notes": ["Within 1.5 eV of the Fermi level the density of states, per eV and atom and averaged over about 0.1 eV, is highest (0.58) at −1.00 eV. It stays above half of that from −2.73 to +0.38 eV, which reaches beyond those 1.5 eV. Within 1.5 eV of the Fermi level it is lowest (0.19) at +1.05 eV."]}, "run_times": {"this_property": ["Our DFT code, r²SCAN single point with density of states, 2 runs (10 atoms, 192 k-points, 1,350-point k-mesh for the density of states): 34 to 35 s each on 16 vCPUs (AMD EPYC).", "Of these, the runs added for the analysis of the shells (methods run: r²SCAN) used 9.3 vCPU-minutes.", "Of these, the runs added for the analysis of the Fermi level (methods run: r²SCAN) used 9.1 vCPU-minutes.", "A calculation may also rest on runs that weren't added for it."]}}